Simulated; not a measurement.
{"formula": "Bi2Se3", "space_group": "R-3m", "property": "the elastic constants, and the bulk, shear and Young's moduli", "method": {"name": "small strains, starting from the crystal as relaxed in r²SCAN+D3", "program": "our DFT code", "run_in": "r²SCAN+D3", "as_run": ["Our DFT code strained the relaxed crystal, in r²SCAN+D3."], "by_quantity": ["bulk modulus: r²SCAN+D3, Hill's mean"], "in_general": "The cell is strained slightly along each independent direction, its atoms are relaxed, and the elastic constants are read from the stresses, in the ground state's own method and magnetic order. The moduli are Hill's means for a dense polycrystal at 0 K. They say how a perfect crystal gives at first, and nothing of when it yields or breaks. Our DFT code, VASP or ABINIT gives the forces and stresses, and our own scripts fit the constants to them. Outside our DFT code they also relax the atoms, and they correct VASP's stress for its cutoff."}, "notes": ["Our DFT code strained the relaxed crystal, in r²SCAN+D3."], "values": {"bulk_modulus_in_GPa": 33, "shear_modulus_in_GPa": 20, "Young's_modulus_in_GPa": 50}, "structure": {"cell": {"a": 4.142, "c": 29.353}, "sites": [["Bi", "6c", 0, 0, 0.3992], ["Se", "3a", 0, 0, 0], ["Se", "6c", 0, 0, 0.2147]], "relaxed_in": "r²SCAN+D3", "starting_structure": "a measured one from the Crystallography Open Database"}, "notes_on_the_results": {"notes": ["Elastic constants in GPa (atoms relaxed under strains of about 1%, x along a and y in the plane of a and b): C₁₁ = 84.8, C₁₂ = 23.8, C₁₃ = 18.2, C₃₃ = 34.5, C₄₄ = 17.4, C₁₄ = −9.0.", "A polycrystal, by Hill's mean: bulk modulus 32.8 GPa, shear modulus 20.2 GPa, Young's modulus 50.2 GPa, Poisson's ratio 0.24."]}, "run_times": {"this_calculation": ["Our DFT code, r²SCAN+D3 relaxation in a fixed cell for the elastic constants, 4 runs (5 atoms, 432 k-points): from 21 s (4 steps) to 85 s (3 steps) on 16 vCPUs (Intel Xeon), summing to 2.7 min.", "Our DFT code, r²SCAN+D3 relaxation in a fixed cell for the elastic constants (5 atoms, 432 k-points, 3 steps): 22 s on 4 vCPUs (Intel Xeon).", "Our DFT code, r²SCAN+D3 single point for the elastic constants (5 atoms, 432 k-points): 6 s on 4 vCPUs (Intel Xeon).", "Together these used 45 vCPU-minutes."]}}